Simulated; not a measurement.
{"formula": "SrMgSi", "space_group": "Pnma", "property": "point defect", "of": {"defect": "Li on Sr's site"}, "method": {"name": "DD-RSH-CAM supercell at one k-point, with the atoms held where r²SCAN left them after a search in PBEsol, and corrected for its size", "program": "VASP 6.6.1, with our DFT code for the band gap and the permittivities, and pydefect 0.10.1 for the correction", "known_error": "Four deep acceptors' levels were 0.4 to 1.2 eV deeper than measured."}, "notes": ["Charges from +1 to −1 were calculated, in a supercell of 48 atoms whose images lie 11.5 Å apart. There, at one mean-value k-point, away from Γ, VASP relaxed eight defect structures with PBEsol, and then, with r²SCAN, the best at each charge that the defect held. A relaxation stops, often at its first step in the second functional, once it is predicted to gain under 4 meV more in the first or 8 meV in the second, and that gain is counted. One that runs out of steps may have up to 50 meV left. The size correction (after Kumagai and Oba) uses a static permittivity of 24 to 30 by axis, from our DFT code's perturbation theory with r²SCAN. That functional gives this crystal a direct gap of only 0.27 eV, so the permittivity is a rough one, from a coarse k-mesh that avoids the points of high symmetry.", "Only the nearest neighbours are listed, so longer bonds may be left out.", "A shallow level's depth isn't the hybrid's own, since the model takes its mass and permittivity from the study in r²SCAN.", "The remaining notes are on the crystal's structure and ground state.", "A real form can lie above another if it is made at high pressure or temperature. DFT can also misrank two forms, as r²SCAN puts rutile above anatase, and hcp Co above bcc."], "caution": "Some of these results are doubtful; see the notes after them.", "values": {"host_band_gap_eV": 0.27, "stable_charges": [0, -1], "transition_levels": [{"charges": "0/-1", "above_valence_band_eV": 0.0, "below_conduction_band_eV": 0.27, "kind": "shallow acceptor"}]}, "structure": {"cell": {"a": 7.82, "b": 4.597, "c": 8.476}, "sites": [["Sr", "4c", 0.0139, 0.25, 0.1843], ["Mg", "4c", 0.1427, 0.25, 0.5646], ["Si", "4c", 0.2824, 0.25, 0.8923]], "relaxed_in": "r²SCAN", "starting_structure": "a calculated one from the Materials Project"}, "ground_state": {"method": "r²SCAN", "program": "our DFT code", "energy_above_hull_meV_per_atom": 12, "magnetic_order": "none"}, "notes_on_the_results": {"notes": ["Those differ slightly, which adds to the error of any difference between the runs, and can by itself fail a check.", "VASP then ran DD-RSH-CAM on two of the defect's structures and on the perfect cell, with the atoms held. Those are the states that were stable in r²SCAN or might become so, and the hybrid hasn't tested any other charge. The valence-band top is the perfect cell's highest level, moved by r²SCAN's step from its k-point to the true top, and the gap of 0.3 eV is DD-RSH-CAM's by our DFT code. DD-RSH-CAM's share of exact exchange falls from 100% at short range to 6% at long range, which is the inverse of the crystal's electronic permittivity, and is half way between at 0.4 Å.", "As the Fermi level rises through the gap, the defect's charge goes from 0 to −1. (0/−1) is shallow: no deeper state of its hole was found, and a hydrogen-like model with a calculated band mass of 0.37 free-electron masses binds it by under 0.01 eV. No positive state was found to be stable in the gap.", "Counting from the valence-band top, the study from r²SCAN's energies, in HSE06's gap of 0.4 eV, has (0/−1) shallow, under 0.01 eV from the valence-band top by a hydrogen-like model.", "At a charge of −1, it has 5 Si at 2.93 to 3.57 Å, 6 Mg at 3.28 to 3.67 Å and 2 Sr at 3.70 to 3.73 Å, where Sr had 5 Si at 3.25 to 3.33 Å, 6 Mg at 3.36 to 3.68 Å and 2 Sr at 3.88 Å, and lies 0.3 Å off the site.", "In DD-RSH-CAM some of the charge is in a band at a charge of 0, so that state is left out.", "These further numbers aren't settled. A state at a charge of 0 isn't counted, since some of the charge is in a band. If it is counted, then by DD-RSH-CAM's own states, at 0 and −1, (0/−1) lies 0.04 eV inside the valence band. The energy of so spread a hole depends on the cell. At its one k-point, the perfect crystal's highest filled level lies 0.29 eV below the valence-band top, and the hole gains up to 0.12 eV by exchange with itself.", "The remaining notes are on the crystal's structure and ground state.", "The crystal lies 12 meV per atom above another structure of this formula, one built by analogy with a form of BaMgSi, in space group P4/nmm.", "In r²SCAN, a gap as narrow as this crystal's is often half the real one, or less."]}, "run_times": {"this_property": ["Our DFT code, r²SCAN DFPT permittivity and Born charges with their ground state (12 atoms, 128 k-points, 686-point k-mesh for the density and further k-points of its own for the field's response): 77 s on 16 vCPUs (AMD EPYC).", "Our DFT code, RPA@r²SCAN dielectric matrix at one q-point with its ground state (12 atoms, 2 k-points, 1,271 empty bands, 150 eV screening cutoff): 40 s on 16 vCPUs (Intel Xeon).", "Our DFT code, DD-RSH-CAM single point (12 atoms, 54 k-points): 85 s on 16 vCPUs (Intel Xeon).", "Our DFT code, DD-RSH-CAM's screened stand-in single point with band energies, 3 runs (12 atoms, 54 k-points): from 1.9 min (bands at 4 k-points) to 3.7 min (bands at 8 k-points) on 16 vCPUs (Intel Xeon), summing to 8.1 min.", "Our DFT code, r²SCAN single point (12 atoms, 45 k-points): 5 s on 4 vCPUs (AMD EPYC).", "Our DFT code, HSE06 single point with band energies, 2 runs (12 atoms, 54 k-points, bands at 4 k-points): 80 to 91 s each on 16 vCPUs (Intel Xeon).", "Our DFT code, r²SCAN single point with band energies (12 atoms, 72 k-points, bands at 4 k-points): 7 s on 4 vCPUs (AMD EPYC).", "Our DFT code, r²SCAN DFPT permittivity and Born charges with their ground state (12 atoms, 45 k-points): 98 s on 16 vCPUs (Intel Xeon).", "Our DFT code, r²SCAN DFPT Γ-point phonons with their ground state (12 atoms, 45 k-points): 7.0 min on 16 vCPUs (Intel Xeon).", "pydefect, finite-size charge corrections, 8 runs: 2 to 3 s each on 4 vCPUs (AMD EPYC), summing to 22 s.", "Its runs, timed or not, include those on the perfect crystal, and the semilocal search for the defect's structures."]}}